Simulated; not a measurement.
{"formula": "Mg(OH)2", "space_group": "P-3m1", "property": "the electronic and static permittivities, Born charges and optical vibrations at Γ", "method": {"name": "the dielectric response, starting from the crystal as relaxed in B3LYP", "program": "our DFT code", "run_in": "B3LYP", "as_run": ["Our DFT code calculated the response to a field and the vibrations at Γ by perturbation theory in B3LYP, for the relaxed crystal."], "by_quantity": ["birefringence: B3LYP, of the electrons alone, at long wavelengths; in size", "refractive index: B3LYP, of the electrons alone, at long wavelengths"], "in_general": "Perturbation theory gives the electronic permittivity and, except in most magnets, the Born charges. Where it can't take the ground state's functional, another stands in. Harmonic vibrations give the ions' part. Against measurements, r²SCAN's electronic permittivity was typically 5% off (HSE06's 2%), at worst 31% high or 66% low, and the top frequency 3%. Across 120 crystals, r²SCAN's static permittivity was typically 4% off below 20, and 21% above. Our DFT code gives the electrons' response and force constants. A repeat uses VASP. Our own scripts take slopes where runs give only forces or Berry phases, impose symmetry and sum rules, find the modes, and apply Gonze and Lee's formulas."}, "notes": ["Our DFT code calculated the response to a field and the vibrations at Γ by perturbation theory in B3LYP, for the relaxed crystal."], "structure": {"cell": {"a": 3.168, "c": 4.952}, "sites": [["Mg", "1a", 0, 0, 0], ["O", "2d", "1/3", "2/3", 0.2092], ["H", "2d", "1/3", "2/3", 0.4023]], "relaxed_in": "B3LYP", "starting_structure": "a measured one from the Crystallography Open Database"}, "values": {"electronic_permittivity": 2.35, "static_permittivity": 6.2, "refractive_index": 1.534, "birefringence": 0.013, "lowest_optical_vibration_at_Γ_in_cm⁻¹": 271, "highest_vibration_at_Γ_without_the_longitudinal_shift_in_cm⁻¹": 3872, "highest_vibration_at_Γ_with_the_longitudinal_shift_in_cm⁻¹": 3883}, "notes_on_the_results": {"notes": ["Electronic permittivity ε∞, with the ions held: 2.34 in the plane of a and b and 2.38 along c, with a mean of 2.35. Well below the gap and above the vibrations, the mean gives a refractive index of 1.534, and the birefringence is 0.013, with the higher index for a field along c.", "Born charges in e, as means over directions: Mg +2.02, O −1.35, H +0.34.", "Static permittivity, with the ions free and the cell held: 7.46 in the plane of a and b and 3.62 along c, with a mean of 6.18. Of the 3.83 that the ions add to the mean, 1.87 comes from the vibration at 451 cm⁻¹ (kinetic energy 91% H), 1.54 from that at 351 cm⁻¹ (58% Mg and 37% O) and 0.41 from that at 489 cm⁻¹ (58% Mg and 40% O). The polar vibrations' mean frequency, weighted by what each adds and taken over inverse squares, is 405 cm⁻¹.", "Optical vibrations at Γ, without the longitudinal shift, in cm⁻¹: 271 (×2), 351* (×2), 447, 451* (×2), 489*, 733 (×2), 3851, 3872*. Those marked * are infrared-active. The lowest one's kinetic energy is 99% O, and the highest one's 94% H. With the field that a long polar wave brings, the highest frequency in any direction is 3883 cm⁻¹."]}, "run_times": {"this_calculation": ["Our DFT code, B3LYP DFPT Γ-point phonons with their ground state (5 atoms, 245 k-points): 40 s on 16 vCPUs (Intel Xeon).", "Our DFT code, B3LYP single point (5 atoms, 75 k-points): 6 s on 16 vCPUs (Intel Xeon).", "Our DFT code, B3LYP DFPT permittivity and Born charges with their ground state (5 atoms, 75 k-points): 36 s on 16 vCPUs (Intel Xeon).", "Together these used 22 vCPU-minutes."]}}